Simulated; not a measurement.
{"formula": "MnNi6Pt12", "space_group": "R-3", "property": "orbital make-up of the electronic states", "method": {"name": "r²SCAN, with Löwdin's projections of the states", "program": "our DFT code", "known_error": "In our tests on 61 crystals, our DFT code and VASP agreed within 0.05 eV on a centre and 1 point on a share nine times in ten, but another choice of orbitals often changes a share by 10 to 60% of itself, and typically moves a centre by 0.1 eV, or by 0.3 for an early metal's d and 0.7 for a metal's p."}, "notes": ["Our DFT code projects the states on free atoms' orbitals, made orthogonal by Löwdin's method, and our own script averages over energy, so counts and shares are approximate.", "A shell's centre is the mean energy of the middle 80% of its filled states, over all its element's atoms, and its marks are the means around their 10% and 90% points. Its count includes its share of the bonds, so a formally empty shell has one too.", "Energies are from the Fermi level, and states are counted down to −12 eV. A shell may have gaps between its marks, so its centre is a mean and needn't be a level. Weight in a distant band can pull a mark far out, and the centre too.", "Densities of states are of both spins, and are converged to about 5%, except beside narrow peaks and in dips. Those at the Fermi level are averaged over about 0.1 eV, so beside a steep edge they take in its tail.", "The rest of the states lies in shells that aren't named, such as most elements' outer s, or in no orbital, as between the atoms. Most metals' empty p shells aren't projected on, so their neighbours' counts and shares take in part of that weight.", "These states are calculated without spin–orbit coupling, which would split Pt 5d.", "The remaining notes are on the crystal's structure and ground state.", "r²SCAN can give a metal moments that are too large, or that the real one lacks, and can choose the wrong order."], "values": {"filled_shells": {"Mn 3d": {"electrons_per_atom": 5.5, "centre_eV": -2.88, "lower_mark_eV": -5.4, "upper_mark_eV": -1.0}, "Ni 3d": {"electrons_per_atom": 8.7, "centre_eV": -2.14, "lower_mark_eV": -4.3, "upper_mark_eV": -0.6}, "Pt 5d": {"electrons_per_atom": 9.0, "centre_eV": -3.61, "lower_mark_eV": -6.1, "upper_mark_eV": -0.9}}, "states_at_the_fermi_level_per_eV_per_atom": 0.93, "mean_states_per_eV_per_atom_in_ranges_from_the_fermi_level": {"−1.5 to 0 eV": 1.42, "−0.3 to 0 eV": 0.95, "0 to 0.3 eV": 1.07, "0 to 1.5 eV": 0.59}, "shares_at_the_fermi_level_percent": {"Pt 5d": 49, "Ni 3d": 42, "Mn 3d": 1, "the rest": 8}, "states_at_the_fermi_level_per_eV_per_atom_of_its_element": {"Mn 3d": 0.24, "Ni 3d": 1.23, "Pt 5d": 0.73}}, "structure": {"cell": {"a": 11.775, "c": 6.631}, "sites": [["Mn", "3a", 0, 0, 0], ["Ni", "18f", 0.0354, 0.2842, 0.3262], ["Pt", "18f", 0.012, 0.1402, 0.665], ["Pt", "18f", 0.0656, 0.5583, 0.6727]], "relaxed_in": "r²SCAN", "starting_structure": "a calculated one from the Alexandria database"}, "ground_state": {"method": "r²SCAN", "program": "our DFT code", "energy_above_hull_meV_per_atom": 50, "magnetic_order": "ferromagnetic"}, "notes_on_the_results": {"notes": ["Within 1.5 eV of the Fermi level the density of states, per eV and atom and averaged over about 0.1 eV, is highest (1.84) at −1.25 eV. Within 1.5 eV of the Fermi level it is lowest (0.29) at +1.10 eV."]}, "run_times": {"this_property": ["Our DFT code, r²SCAN single point with density of states (19 atoms, 7×7×7 k-mesh, 12×12×12 k-mesh for the density of states, spin-polarised): 6.7 min on 16 vCPUs (Intel Xeon)."]}}